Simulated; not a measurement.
{"formula": "BiGaO3", "space_group": "R3c", "property": "spontaneous polarisation and its reversal", "method": {"name": "r²SCAN, by the Berry phase along a path from a relaxed non-polar structure, at 0 K", "program": "The DFT code, with our own scripts for that structure, the path, the branch and the barrier", "known_error": "In our tests on 22 ferroelectric phases, the polarisation at 0 K was typically 28% from the one measured at finite temperature and usually too high, by half or more in all five with barriers under 5 meV per atom. At worst it was 6.6 times the measured one in SrBi₂Ta₂O₉ and 3.5 times in Sn₂P₂S₆, or 1.9 and 2.3 times other published values, which we took up only after seeing those misses. No measurement tests the barrier or the field."}, "notes": ["The polarisation is the change from the reference, a non-polar structure halfway to the reversed crystal, on the one branch that the Berry phase follows over 6 points of a path from there to the crystal, which are interpolated and not relaxed. It is the charge that this route carries, and one that moves other atoms, or turns whole molecules, can give another size or the opposite sign.", "The reference was relaxed with its symmetry held, and is given with its own axes, origin and order of sites.", "The shifts of the crystal's sites run from the reference to the crystal, and are measured from the mean of the O atoms.", "The reference is the top of the path. Another route could be easier.", "The ideal field comes from the path's steepest slope of the energy against the polarisation, with the whole crystal turning over at once. Real crystals switch at far lower fields, by moving the walls between domains, if they don't break down first.", "References were sought only in the crystal's primitive cell. An antipolar order that needs a larger cell wasn't tried, and could lie far lower, even below the crystal.", "Where a cation has a lone pair, as Pb, Bi and Sn can, r²SCAN can greatly overstate the polar distortion, as it did in PbTiO₃ and Sn₂P₂S₆.", "The values leave out spin–orbit coupling.", "The remaining notes are on the crystal's structure and ground state.", "With spin–orbit coupling a gap in r²SCAN is usually too narrow, so it needn't be nearer the real one than the gap without."], "caution": "Some of these results are doubtful; see the notes after them.", "values": {"spontaneous_polarisation_μC_per_cm2": 103, "switching_barrier_upper_bound_meV_per_atom": 53.7, "polar_well_depth_upper_bound_meV_per_atom": 53.7, "ideal_switching_field_upper_bound_MV_per_cm": 10.5, "its_components_along_the_axes_μC_per_cm2": {"c": 103}, "quanta_between_branches_μC_per_cm2": {"c": 182}, "shifts_along_the_polarisation_Å": {"Bi": 0.63, "Ga": 0.25, "O": 0.0}, "reference_band_gap_eV": 2.87, "reference_energy_above_the_crystal_meV_per_atom": 53.7, "reference_structure": {"space_group": "R-3c", "cell": {"a": 5.515, "c": 13.203}, "sites": [["Bi", "6a", 0, 0, 0.25], ["Ga", "6b", 0, 0, 0], ["O", "18e", 0.424, 0, 0.25]]}}, "structure": {"cell": {"a": 5.528, "c": 13.744}, "sites": [["Bi", "6a", 0, 0, 0], ["Ga", "6a", 0, 0, 0.2228], ["O", "18b", 0.1174, 0.3508, 0.2878]], "relaxed_in": "r²SCAN", "starting_structure": "a calculated one from the Materials Project"}, "ground_state": {"method": "r²SCAN", "program": "dft", "energy_above_hull_meV_per_atom": 51, "magnetic_order": "none"}, "notes_on_the_results": {"notes": ["The path has a gap at every point that was calculated.", "Another reference, in space group Pm-3m, lies 167 meV per atom above the crystal. Its unrelaxed path's barrier is 167 meV per atom. It gives the same polarisation.", "The search went on to far references, which take a large shear, or a shift of over 1.2 Å for some atom or 0.56 Å as a root mean square. Their paths' values are printed only for comparison, since a real crystal may well not switch by so long a route.", "A far one, in space group R-3c, lies 172 meV per atom above the crystal. Its unrelaxed path's barrier is 172 meV per atom, and it carries 78.5 μC/cm².", "The remaining notes are on the crystal's structure and ground state.", "Another structure of this formula, a measured one (COD 4002370) in space group Pcca, lies 35 meV per atom below the crystal.", "Without spin–orbit coupling, a wide gap in r²SCAN of an oxide of Bi is typically within about 10% of the measured edge of absorption."]}, "run_times": {"this_property": ["r²SCAN relaxation, 5 runs (10 atoms): from 5 s (7×7×7 k-mesh, 2 steps) to 9 s (4×4×4 k-mesh, 8 steps) on 4 vCPUs, summing to 33 s.", "r²SCAN single point, 3 runs: from 4 s (5 atoms, 686 k-points) to 17 s (10 atoms, 320 k-points) on 4 vCPUs (Intel Xeon), summing to 27 s.", "r²SCAN single point with band energies, 9 runs: from 4 s (5 atoms, 256 k-points, bands at 8 k-points) to 18 s (10 atoms, 4×4×4 k-mesh, bands at 60 k-points) on 4 vCPUs (Intel Xeon), summing to 87 s.", "r²SCAN single point with Berry-phase polarisation, 21 runs (10 atoms): from 5 s to 25 s (both of those: 6×6×6 k-mesh) on 4 vCPUs, summing to 4.2 min.", "Together these used 27 vCPU-minutes."]}}